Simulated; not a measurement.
{"formula": "MnFe3O5", "space_group": "Cmcm", "property": "infrared spectrum", "method": {"name": "r²SCAN+U (U = 1.7 eV on Mn and 2.5 eV on Fe), from the harmonic vibrations at Γ and the Born charges, with those charges from Berry phases, and with the electronic permittivity in HSE06", "program": "dft", "known_error": "In our tests of r²SCAN on 200 measured infrared and Raman lines of 41 crystals, half of the frequencies were within 1.6% and nine in ten within 7%, soft ones worst, but no intensity was compared with a measurement; none of those tests was on a magnet."}, "notes": ["In our tests HSE06's electronic permittivity was 5% below the measured one in MnO, and 7 to 25% below PBEsol+U's in four oxides.", "By symmetry, the optical modes are 8Ag + 5B1g + 3B2g + 8B3g, seen in Raman spectra alone; 9B1u + 9B2u + 5B3u, seen in infrared spectra alone; and 4Au, seen in neither.", "Only a few kinds of bond are examined in naming a mode's motion, so it may also stretch others.", "The magnetic order has less symmetry than the atoms, and the modes are averaged over its domains, so any splitting that it causes is left out.", "The lines are at their harmonic, transverse frequencies. Stability away from Γ wasn't calculated. Intensities are areas, averaged over directions and for a mole of the formula as it's written. A relative one has the largest as 100, and is null where symmetry forbids the line. Brackets give the direction of the field that is absorbed. Only the main shares of the kinetic energy are given.", "The remaining notes are on the crystal's structure and ground state.", "In our tests on oxides, the gap in r²SCAN with a U missed measured ones by 0.5 eV on average, and was about as often too wide as too narrow.", "r²SCAN+U can choose the wrong magnetic order, or give one to a crystal that really has none."], "caution": "The crystal's structure or ground state is in some doubt; see the notes after the results.", "structure": {"cell": {"a": 2.947, "b": 9.951, "c": 12.567}, "sites": [["Mn", "4c", 0, 0.4868, 0.25], ["Fe", "4a", 0, 0, 0], ["Fe", "8f", 0, 0.2622, 0.6127], ["O", "4c", 0, 0.8319, 0.25], ["O", "8f", 0, 0.0983, 0.1411], ["O", "8f", 0, 0.3501, 0.0475]], "relaxed_in": "r²SCAN+U (U = 1.7 eV on Mn and 2.5 eV on Fe)", "starting_structure": "a calculated one from the Open Quantum Materials Database"}, "values": {"infrared_active_lines": 23, "strongest_line_cm-1": 299, "its_intensity_km_per_mol": 1780, "total_intensity_km_per_mol": 7886, "highest_polar_longitudinal_frequency_cm-1": 647, "lines": [{"frequency_cm-1": 49, "symmetry": "Au", "relative_intensity": null, "raman_active": false, "kinetic_energy": "Fe 74%, O 26%"}, {"frequency_cm-1": 85, "symmetry": "B1u (∥ c)", "relative_intensity": 3, "raman_active": false, "kinetic_energy": "Fe 58%, O 31%"}, {"frequency_cm-1": 95, "symmetry": "B1g", "relative_intensity": null, "raman_active": true, "kinetic_energy": "Mn 80%, O 15%"}, {"frequency_cm-1": 102, "symmetry": "Ag", "relative_intensity": null, "raman_active": true, "kinetic_energy": "Mn 47%, Fe 37%, O 16%"}, {"frequency_cm-1": 114, "symmetry": "B3u (∥ a)", "relative_intensity": 0, "raman_active": false, "kinetic_energy": "Mn 69%, Fe 21%"}, {"frequency_cm-1": 143, "symmetry": "B2g", "relative_intensity": null, "raman_active": true, "kinetic_energy": "Fe 86%"}, {"frequency_cm-1": 149, "symmetry": "B1g", "relative_intensity": null, "raman_active": true, "kinetic_energy": "Fe 83%"}, {"frequency_cm-1": 152, "symmetry": "B1u (∥ c)", "relative_intensity": 11, "raman_active": false, "kinetic_energy": "Mn 50%, Fe 33%, O 17%"}, {"frequency_cm-1": 156, "symmetry": "B3g", "relative_intensity": null, "raman_active": true, "kinetic_energy": "Mn 77%, Fe 18%"}, {"frequency_cm-1": 165, "symmetry": "Au", "relative_intensity": null, "raman_active": false, "kinetic_energy": "Fe 98%"}, {"frequency_cm-1": 165, "symmetry": "B3u (∥ a)", "relative_intensity": 0, "raman_active": false, "kinetic_energy": "Fe 99%"}, {"frequency_cm-1": 168, "symmetry": "B2u (∥ b)", "relative_intensity": 0, "raman_active": false, "kinetic_energy": "Fe 78%, O 22%"}, {"frequency_cm-1": 179, "symmetry": "B3g", "relative_intensity": null, "raman_active": true, "kinetic_energy": "Fe 70%, O 19%"}, {"frequency_cm-1": 182, "symmetry": "B1u (∥ c)", "relative_intensity": 25, "raman_active": false, "kinetic_energy": "Fe 79%"}, {"frequency_cm-1": 192, "symmetry": "B2u (∥ b)", "relative_intensity": 10, "raman_active": false, "kinetic_energy": "Mn 62%, Fe 25%"}, {"frequency_cm-1": 223, "symmetry": "B2u (∥ b)", "relative_intensity": 0, "raman_active": false, "kinetic_energy": "Fe 91%"}, {"frequency_cm-1": 242, "symmetry": "B3g", "relative_intensity": null, "raman_active": true, "kinetic_energy": "Fe 71%, O 23%"}, {"frequency_cm-1": 267, "symmetry": "Ag", "relative_intensity": null, "raman_active": true, "kinetic_energy": "Mn 47%, Fe 31%, O 21%"}, {"frequency_cm-1": 275, "symmetry": "B1u (∥ c)", "relative_intensity": 22, "raman_active": false, "kinetic_energy": "O 57%, Fe 31%", "motion": "stretches Fe–O"}, {"frequency_cm-1": 278, "symmetry": "B2g", "relative_intensity": null, "raman_active": true, "kinetic_energy": "O 90%", "motion": "stretches Fe–O"}, {"frequency_cm-1": 284, "symmetry": "Au", "relative_intensity": null, "raman_active": false, "kinetic_energy": "O 81%, Fe 19%", "motion": "stretches Fe–O"}, {"frequency_cm-1": 287, "symmetry": "Ag", "relative_intensity": null, "raman_active": true, "kinetic_energy": "Fe 77%, O 22%"}, {"frequency_cm-1": 288, "symmetry": "B1u (∥ c)", "relative_intensity": 18, "raman_active": false, "kinetic_energy": "Fe 74%, O 26%"}, {"frequency_cm-1": 289, "symmetry": "B2u (∥ b)", "relative_intensity": 44, "raman_active": false, "kinetic_energy": "Fe 49%, O 48%", "motion": "stretches Fe–O"}, {"frequency_cm-1": 294, "symmetry": "B1g", "relative_intensity": null, "raman_active": true, "kinetic_energy": "O 95%", "motion": "stretches Fe–O"}, {"frequency_cm-1": 299, "symmetry": "B3u (∥ a)", "relative_intensity": 100, "raman_active": false, "kinetic_energy": "O 84%, Fe 15%", "motion": "stretches Fe–O"}, {"frequency_cm-1": 311, "symmetry": "B3u (∥ a)", "relative_intensity": 22, "raman_active": false, "kinetic_energy": "O 87%"}, {"frequency_cm-1": 312, "symmetry": "B1g", "relative_intensity": null, "raman_active": true, "kinetic_energy": "O 85%"}, {"frequency_cm-1": 319, "symmetry": "B3g", "relative_intensity": null, "raman_active": true, "kinetic_energy": "O 90%"}, {"frequency_cm-1": 336, "symmetry": "Ag", "relative_intensity": null, "raman_active": true, "kinetic_energy": "O 80%, Fe 19%", "motion": "stretches Fe–O"}, {"frequency_cm-1": 345, "symmetry": "B2u (∥ b)", "relative_intensity": 0, "raman_active": false, "kinetic_energy": "O 62%, Fe 22%, Mn 15%"}, {"frequency_cm-1": 358, "symmetry": "B3g", "relative_intensity": null, "raman_active": true, "kinetic_energy": "O 85%", "motion": "stretches Fe–O"}, {"frequency_cm-1": 360, "symmetry": "B1u (∥ c)", "relative_intensity": 30, "raman_active": false, "kinetic_energy": "O 49%, Fe 49%", "motion": "stretches Fe–O"}, {"frequency_cm-1": 368, "symmetry": "Ag", "relative_intensity": null, "raman_active": true, "kinetic_energy": "O 75%, Fe 23%"}, {"frequency_cm-1": 383, "symmetry": "B2u (∥ b)", "relative_intensity": 78, "raman_active": false, "kinetic_energy": "O 51%, Fe 48%", "motion": "stretches Fe–O"}, {"frequency_cm-1": 408, "symmetry": "Au", "relative_intensity": null, "raman_active": false, "kinetic_energy": "O 92%", "motion": "stretches Fe–O"}, {"frequency_cm-1": 410, "symmetry": "B3u (∥ a)", "relative_intensity": 38, "raman_active": false, "kinetic_energy": "O 92%", "motion": "stretches Fe–O"}, {"frequency_cm-1": 430, "symmetry": "B2g", "relative_intensity": null, "raman_active": true, "kinetic_energy": "O 96%", "motion": "stretches Fe–O"}, {"frequency_cm-1": 431, "symmetry": "B1g", "relative_intensity": null, "raman_active": true, "kinetic_energy": "O 96%", "motion": "stretches Fe–O"}, {"frequency_cm-1": 444, "symmetry": "Ag", "relative_intensity": null, "raman_active": true, "kinetic_energy": "O 96%"}, {"frequency_cm-1": 444, "symmetry": "B1u (∥ c)", "relative_intensity": 14, "raman_active": false, "kinetic_energy": "O 85%", "motion": "stretches Fe–O"}, {"frequency_cm-1": 455, "symmetry": "B3g", "relative_intensity": null, "raman_active": true, "kinetic_energy": "O 96%"}, {"frequency_cm-1": 483, "symmetry": "B1u (∥ c)", "relative_intensity": 16, "raman_active": false, "kinetic_energy": "O 97%", "motion": "stretches Fe–O"}, {"frequency_cm-1": 491, "symmetry": "B2u (∥ b)", "relative_intensity": 0, "raman_active": false, "kinetic_energy": "O 93%", "motion": "stretches Fe–O"}, {"frequency_cm-1": 533, "symmetry": "Ag", "relative_intensity": null, "raman_active": true, "kinetic_energy": "O 93%"}, {"frequency_cm-1": 538, "symmetry": "B3g", "relative_intensity": null, "raman_active": true, "kinetic_energy": "O 97%", "motion": "stretches Fe–O"}, {"frequency_cm-1": 544, "symmetry": "B2u (∥ b)", "relative_intensity": 1, "raman_active": false, "kinetic_energy": "O 98%", "motion": "stretches Fe–O"}, {"frequency_cm-1": 551, "symmetry": "Ag", "relative_intensity": null, "raman_active": true, "kinetic_energy": "O 97%", "motion": "stretches Fe–O"}, {"frequency_cm-1": 561, "symmetry": "B2u (∥ b)", "relative_intensity": 0, "raman_active": false, "kinetic_energy": "O 77%, Fe 23%", "motion": "stretches Fe–O"}, {"frequency_cm-1": 585, "symmetry": "B1u (∥ c)", "relative_intensity": 8, "raman_active": false, "kinetic_energy": "O 96%", "motion": "stretches Fe–O"}, {"frequency_cm-1": 634, "symmetry": "B3g", "relative_intensity": null, "raman_active": true, "kinetic_energy": "O 86%", "motion": "stretches Fe–O"}]}, "ground_state": {"method": "r²SCAN+U", "program": "dft", "energy_above_hull_meV_per_atom": 52, "magnetic_order": "antiferromagnetic", "kind_of_order_is_decided_in_this_method": false}, "notes_on_the_results": {"notes": ["The Born charges, as means over directions and each element's atoms, are 2.59 for Mn, 3.22 for Fe and −2.45 for O. A line's dipole needn't follow from the mean Born charges, since their principal values run from 1.03 to 4.15 for Fe and from −3.63 to −1.63 for O.", "The remaining notes are on the crystal's structure and ground state.", "The lowest calculated mixture of competing phases rests on the fitted energy of Fe, with which that metal's compounds are usually off by 0.1 eV for each of its atoms, and seldom by over 0.3. Alloys and other metal-rich compounds of Fe are left out in r²SCAN+U, and one of them might lower the mixture.", "The magnetic order is undecided, since the lowest states are too close to rank with confidence.", "The gap depends on the order: in r²SCAN+U and on the same k-points, another state, with a net moment of 1.0 μB per formula unit, has a gap that is 0.69 eV narrower.", "In its magnetic order, a distortion strains the crystal by up to 0.3% and shifts atoms by up to 0.04 Å, which is averaged out in the structure that is given."]}, "run_times": {"this_property": ["r²SCAN+U finite-difference Γ-point phonons with their ground state (36 atoms, 64 k-points, spin-polarised): 2.3 h on 16 vCPUs (AMD EPYC).", "r²SCAN+U single point with Berry-phase polarisation, 30 runs (36 atoms, 147 k-points, spin-polarised): 6.0 to 33 min each on 16 vCPUs, summing to 7.8 h.", "HSE06 single point (36 atoms, 24 k-points, spin-polarised): 23 min on 16 vCPUs (AMD EPYC).", "HSE06 DFPT permittivity and Born charges with their ground state (36 atoms, 24 k-points, spin-polarised): 95 min on 32 vCPUs (AMD EPYC).", "Together these used 218 vCPU-hours."]}}